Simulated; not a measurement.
{"formula": "K3Mo10O30", "space_group": "C2/m", "property": "the elastic constants, and the bulk, shear and Young's moduli, in HSE06", "method": {"name": "small strains in HSE06, starting from the crystal as relaxed in HSE06", "program": "dft", "run_in": "HSE06", "as_run": ["The DFT code strained the relaxed crystal in HSE06. Its stresses aren't corrected for its coarse k-mesh, since we make no such correction for a magnetic insulator."], "by_quantity": ["bulk modulus: HSE06, Hill's mean"], "in_general": "The crystal is relaxed in HSE06, with D3 dispersion if its ground state is in HSE06+D3 or has layers, chains or molecules, and strained slightly along each independent direction, in its magnetic order. Each cell's atoms are relaxed on a coarse k-mesh, and r²SCAN's change of stress on a fine one corrects for that, except in magnetic, correlated or nearly gapless insulators. The moduli are Hill's means at 0 K. The DFT code relaxes the crystal and each strained cell's atoms, and gives the stresses. Our own scripts combine them and fit the constants."}, "notes": ["The DFT code strained the relaxed crystal in HSE06. Its stresses aren't corrected for its coarse k-mesh, since we make no such correction for a magnetic insulator."], "caution": "Some of these results are doubtful; see the notes after them.", "values": {"bulk_modulus_in_HSE06_in_GPa": 46, "shear_modulus_in_HSE06_in_GPa": 29, "Young's_modulus_in_HSE06_in_GPa": 72}, "structure": {"cell": {"a": 18.928, "b": 7.502, "c": 10.184, "beta": 120.15}, "sites": [["K", "2a", 0, 0, 0], ["K", "4i", 0.315, 0, 0.7699], ["Mo", "4i", 0.2784, 0, 0.3283], ["Mo", "8j", 0.076, 0.2443, 0.4561], ["Mo", "8j", 0.1398, 0.2503, 0.8459], ["O", "4e", 0.25, 0.25, 0], ["O", "4i", 0.0772, 0, 0.4877], ["O", "4i", 0.1429, 0, 0.8285], ["O", "4i", 0.1862, 0, 0.1681], ["O", "4i", 0.2568, 0, 0.4706], ["O", "4i", 0.3442, 0, 0.1891], ["O", "4i", 0.414, 0, 0.5075], ["O", "8j", 0.0389, 0.2542, 0.6466], ["O", "8j", 0.0936, 0.2777, 0.9475], ["O", "8j", 0.0952, 0.244, 0.3128], ["O", "8j", 0.182, 0.2584, 0.658]], "relaxed_in": "HSE06", "starting_structure": "a measured one from the Crystallography Open Database"}, "notes_on_the_results": {"notes": ["Elastic constants in GPa (atoms relaxed under strains of about 1%, x along a and y in the plane of a and b): C₁₁ = 36.7, C₁₂ = 19.6, C₁₃ = 31.9, C₂₂ = 254, C₂₃ = 26.2, C₃₃ = 108, C₄₄ = 31.6, C₅₅ = 32.2, C₆₆ = 19.9, C₁₅ = 11.2, C₂₅ = 1.0, C₃₅ = 36.1, C₄₆ = 11.3.", "A polycrystal, by Hill's mean: bulk modulus 45.5 GPa, shear modulus 29.1 GPa, Young's modulus 71.9 GPa, Poisson's ratio 0.24. The crystal is so anisotropic that the mean is only a rough guide, since Reuss's and Voigt's bounds put the bulk modulus between 29.5 and 61.6 GPa and the shear modulus between 20.0 and 38.1 GPa."]}, "run_times": {"this_calculation": ["HSE06 relaxation in a fixed cell for the elastic constants, 9 runs (43 atoms, 12 k-points, spin-polarised): from 83 s (6 steps) to 7.1 min (12 steps) on 32 vCPUs, summing to 30 min."]}}